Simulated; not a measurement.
{"formula": "Ag2Te2Se3", "space_group": "P-1", "property": "optical response and colour of a metal", "method": {"name": "r²SCAN+rVV10", "program": "dft", "known_error": "In our tests on 21 metals, its reflectance near 633 nm missed the measured one by 4 percentage points in the median, but by 19 to 28 in copper, TiN and AuAl₂, and in an earlier test by 38 in VN."}, "notes": ["The spectrum is that of independent particles, without local fields or spin–orbit coupling. The free electrons' damping isn't calculated, but taken as 0.1 eV. The transitions between bands are smeared by 0.1 eV, and their lifetimes, which would smooth peaks and dips, are left out.", "r²SCAN+rVV10 puts the filled d bands of Ag too high, so any transitions from them begin too low, in a true metal by some tenths of an eV.", "The lowest plasmon is taken as the first energy at which ε₁ rises through zero with an ε₂ under 2, or under 5 if that zero is sharp. The strongest peak of energy loss can lie far higher. Over 8 eV ε₁ often grazes zero, so the plasmon can be many eV wide, and another zero could have counted. Its energy hasn't been tested against measurement."], "caution": "The crystal's structure or ground state is in some doubt; see the notes after the results.", "structure": {"cell": {"a": 3.856, "b": 6.273, "c": 8.109, "alpha": 71.76, "beta": 89.69, "gamma": 72.98}, "sites": [["Ag", "2i", 0.1299, 0.7813, 0.337], ["Te", "2i", 0.4031, 0.2099, 0.1879], ["Se", "1a", 0, 0, 0], ["Se", "2i", 0.2062, 0.5792, 0.6665]], "relaxed_in": "r²SCAN+rVV10", "starting_structure": "a calculated one from the Alexandria database"}, "values": {"unscreened_plasma_energy_of_free_electrons_eV": 3.34, "least_unscreened_plasma_energy_over_polarisations_eV": 1.69, "polarisation_of_plasmon_and_onset": "in the direction in which the crystal conducts best", "lowest_plasmon_eV": 15.81, "interband_onset_eV": null, "reflectance_percent": {"450 nm": 56, "550 nm": 55, "633 nm": 55, "650 nm": 55}, "permittivity_at_633_nm": {"ε1": -8.8, "ε2": 26}, "interband_ε2": {"0.5 eV": 34, "0.75 eV": 31, "1 eV": 35, "1.25 eV": 33, "1.5 eV": 35, "2 eV": 25, "3 eV": 6.9, "5 eV": 6.0}, "plasmonic_quality_−ε1/ε2_at_633_nm": 0.34, "colour_CIELAB": {"L*": 79, "a*": 0, "b*": 0, "C*": 1}, "sunlight_absorbed_by_an_opaque_piece_percent": 46, "daylight_through_a_10_nm_film_percent": 32, "width_of_hyperbolic_range_eV": 1.91, "absorption_of_a_small_sphere_in_water_um2_per_um3": {"400 to 700 nm": 10, "700 to 1350 nm": 4.1}, "mean_interband_ε2_from_800_to_2500_nm": 33}, "ground_state": {"method": "r²SCAN+rVV10", "program": "dft", "energy_above_hull_meV_per_atom": 93, "magnetic_order": "none"}, "notes_on_the_results": {"notes": ["A reflectance is a flat surface's at normal incidence, and the colour is that of its mirror reflection in daylight. They and ε are means over polarisations. The film is free-standing, and the sunlight is AM1.5G. The sphere is far smaller than the wavelength, and a value for a range is a mean over photon energy.", "The crystal is so anisotropic that the film is calculated from the whole tensor of ε, and not from its mean. The film's value is the daylight that passes through flat grains which are much wider than the wavelength, averaged over all their orientations, for unpolarised light that falls face on. A single crystal 10 nm thick would pass 13 to 43%, depending on its orientation. A film whose grains are far smaller than its thickness would pass 25%, by Bruggeman's effective medium. We haven't tested either model of the grains against a measured film, and grains of a size between them can give a value outside both.", "The free electrons' plasma energy is 3.34 eV (4.3 at 41° from c, 3.5 at 24° from a and 1.7 at 55° from b). The plasmon is given for light polarised in the direction in which the crystal conducts best. That polarisation's ε₁ first rises through zero at 0.68 eV, but with an ε₂ of 46 that is too damped to count as a plasmon. The lowest zero that is sharp, or has little loss, is the plasmon at 15.81 eV.", "Up to 8 eV, the mean ε₂ of the transitions between bands has local peaks of 35 at 1.0 eV and 7.7 at 5.6 eV. For light polarised in the direction in which the crystal conducts best, the ε₂ of the transitions between bands is already over 1 at 0.3 eV, the lowest energy that is looked at, so no onset is given. A clear window, in which it stays under 1 just above the plasmon, is looked for only where the plasmon lies under 5 eV.", "At 633 nm, by axis, ε is −18 + 32i at 31° from a, −14 + 42i at 32° from b and 5.4 + 4.3i at 52° from c. Depending on the polarisation, the reflectance runs from 22 to 72%, a contrast of 49 points by the unrounded values.", "The absorption of a small sphere of it in water has no strong, clear peak between 0.5 and 5 eV, but rises to 72 μm² per μm³ by 5 eV. The sphere's plasmon needs ε₁ near −3.5 and a small ε₂.", "From 2.40 eV to 4.31 eV the crystal is hyperbolic: ε₁ is negative for one polarisation and positive for another, and in both larger in size than ε₂. The loss matters least at 3.13 eV, where ε is −13 + 7.4i at 35° from c and 7.0 + 4.0i at 55° from c. Its lower end is set by the negative ε₁, and just beyond it ε is −15 + 15i along a. Its upper end is set by the negative ε₁, and just beyond it ε is −4.1 + 4.2i at 33° from c.", "The remaining notes are on the crystal's structure and ground state.", "Started from a learned potential's guess instead, DFT relaxes the crystal into another form, with space group P-1 and 26.11 Å³ per atom, which is 5 meV per atom lower, and which the energy above the hull doesn't count."]}, "run_times": {"this_property": ["r²SCAN+rVV10 single point with independent-particle optics (7 atoms, 378 k-points, 110 bands, k·p interpolation between the k-points): 56 s on 16 vCPUs (AMD EPYC)."]}}